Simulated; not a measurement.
{"formula": "AlF3", "space_group": "Cmmm", "property": "relaxed structure and formation energy", "method": {"name": "r²SCAN", "program": "dft", "known_error": "On oxides and halides in our tests, it missed measured formation enthalpies by 0.07 eV per atom and volumes by 1% on average. Its competing phases and elements may have used any of our builds. Put on one zero, their energies agreed within 0.13 meV per atom in nine of ten, but about one magnetic run in fifty ended in another state."}, "notes": ["A learned potential took the relaxation's first steps, and DFT finished it. No distortion of lower symmetry was looked for, except any that an order of spins or orbitals brings, so the crystal may be unstable against one.", "The hull is built from a list of measured and predicted phases of these elements, in the same method. Most of those were relaxed by a learned potential and then loosely by DFT, which in a few left the potential's cell as it was.", "A label such as F1 counts that element's sites, in the structure's order.", "The formation energy is relative to fcc Al and F₂ molecules.", "The gap of a halide in r²SCAN is typically 25 to 35% too narrow, by our tests."], "structure": {"cell": {"a": 5.273, "b": 10.473, "c": 3.597}, "sites": [["Al", "4i", 0, 0.1346, 0], ["F", "4e", 0.25, 0.25, 0], ["F", "4g", 0.2197, 0, 0], ["F", "4j", 0, 0.1383, 0.5]], "relaxed_in": "r²SCAN", "before_relaxation": {"source": "a calculated one from the Materials Project", "space_group": "P-1", "cell": {"a": 3.638, "b": 5.282, "c": 5.901, "alpha": 64.47, "beta": 89.39, "gamma": 88.64}, "sites": [["Al", "2i", 0.0002, 0.3624, 0.7683], ["F", "1a", 0, 0, 0], ["F", "1c", 0, 0.5, 0], ["F", "2i", 0.012, 0.2809, 0.4945], ["F", "2i", 0.4998, 0.6436, 0.2249]]}}, "values": {"formation_energy_eV_per_atom": -3.82, "energy_above_hull_meV_per_atom": 50, "cohesive_energy_eV_per_atom": 5.38, "band_gap_eV": 8.65, "gap_is_direct": false, "least_direct_gap_eV": 8.98, "density_g_per_cm3": 2.81, "volume_Å3_per_atom": 12.42, "magnetic_order": "none", "dimensions_of_bonding": 3, "is_polar": false, "nearest_neighbours_Å": {"Al–F": 1.79}, "neighbours": {"Al": "6 F (2 at 1.79, 2 at 1.80 and 2 at 1.82 Å) [AlF₆ octahedron, angles 79 to 95°]", "F1": "2 Al at 1.79 Å (180° apart)", "F2": "2 Al at 1.82 Å (101° apart)", "F3": "2 Al at 1.80 Å (178° apart)"}, "shortest_distances_of_other_pairs_Å": {"Al–Al": 2.82}, "lowest_mixture_of_other_formulas": [{"formula": "F2", "space_group": "C2/c", "share_of_atoms": 0.75, "formation_energy_eV_per_atom": -0.048, "structure_is_from": "the Materials Project"}, {"formula": "Al", "share_of_atoms": 0.25}], "energy_above_that_mixture_meV_per_atom": -3784}, "measured": ["Measured on AlF3 (R-3c): band gap 11.0 eV (approximate value).", "Measured on AlF3 (R-3c): cohesive energy 2067.5 kJ/mol (298 K, standard enthalpy of atomisation).", "Measured on AlF3 (R-3c): cohesive energy 2067.5 kJ/mol, or 5.3571 eV per atom (298.15 K, enthalpy of atomisation at 298 K).", "Measured on AlF3 (R-3c): cohesive energy 2067.5 kJ/mol (298.15 K, enthalpy of atomisation at 298 K).", "Measured on AlF3 (R-3c): density 3.07 g/cm³ (288 to 298 K).", "Measured on AlF3 (trigonal, R-3c): density 3.1 g/cm³.", "Measured on AlF3 (hexagonal, R-3c): formation enthalpy -1504.1 kJ/mol, or -3.8972 eV/atom (298 K).", "Measured on AlF3 (R-3c): formation enthalpy -355.8 kcal/mol (298 K).", "Measured on AlF3 (R-3c): formation enthalpy -1504 kJ/mol (298 K).", "Measured on AlF3 (R-3c): volume 10.90 Å³/atom (diffraction).", "Measured on AlF3 (R-3c): volume 10.92 Å³/atom (diffraction)."], "notes_on_the_results": {"notes": ["The crystal's relaxation began in space group P-1 with 8 atoms in the primitive cell, and ended within 0.03 Å of the higher symmetry of space group Cmmm.", "Through its 6 F, Al shares an edge with 1 Al, and corners with 4 Al (Al–F–Al 178 to 180°).", "The crystal lies 50 meV per atom above another structure of this formula, a measured one (COD 1000467) in space group R-3c. That structure has a formation energy of −3.870 eV per atom and 10.8 Å³ per atom, and is listed with 8 atoms in its primitive cell. On its own mesh of k-points, that structure's gap is 9.1 eV in r²SCAN.", "No moments survive from a start with parallel spins.", "The band gap is indirect, from the zone-boundary point k = (0, 1, 0.5) to Γ. The least direct gap lies at Γ. Here k is in the reciprocal axes of the conventional cell."]}, "run_times": {"relaxation_and_ground_state": ["The learned potential PET-MAD, first guess at the structure, which DFT may not use (8 atoms): 11 s on 4 vCPUs (Intel Xeon).", "r²SCAN single point (8 atoms, 96 k-points, spin-polarised): 10 s on 4 vCPUs (AMD EPYC).", "r²SCAN relaxation (8 atoms, 96 k-points, 6 steps): 8 s on 4 vCPUs (AMD EPYC).", "r²SCAN relaxation (8 atoms, 396 k-points, 2 steps): 6 s on 16 vCPUs (AMD EPYC).", "r²SCAN single point with band energies, 2 runs (8 atoms, 96 k-points): 6 s (bands at 21 k-points) and 9 s (bands at 176 k-points) on 4 vCPUs (AMD EPYC).", "Together these used 4.5 vCPU-minutes."]}}